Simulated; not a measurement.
{"formula": "Bi4MnS7", "space_group": "C2/m", "property": "band gap", "method": {"name": "HSE06, without phonons or spin–orbit coupling", "program": "dft", "known_error": "In our tests on 44 magnetic insulators of 3d metals, HSE06 missed the measured gap, mostly an edge of absorption, by 0.7 eV on average, and was usually too wide."}, "notes": ["Whether the gap is direct is judged in the zone of the magnetic cell, which is twice as large as the crystal's primitive cell and folds its bands.", "Spin–orbit coupling, which is left out, may narrow or close this gap.", "In our tests on 266 insulators with bismuth, it took 0.45 eV off the gap in the median, and up to 1.7.", "HSE06 with spin–orbit coupling isn't set up here for magnets.", "The remaining notes are on the crystal's structure and ground state.", "The ground state's two gaps alone don't show whether spin–orbit coupling has inverted the bands.", "r²SCAN+rVV10 can choose the wrong magnetic order, or give one to a crystal that really has none."], "structure": {"cell": {"a": 12.802, "b": 3.957, "c": 11.845, "beta": 104.8}, "sites": [["Bi", "4i", 0.1198, 0, 0.4233], ["Bi", "4i", 0.3171, 0, 0.1624], ["Mn", "2a", 0, 0, 0], ["S", "2d", 0, 0.5, 0.5], ["S", "4i", 0.0314, 0, 0.8041], ["S", "4i", 0.2566, 0, 0.6438], ["S", "4i", 0.3517, 0, 0.9525]], "relaxed_in": "r²SCAN+rVV10", "starting_structure": "a calculated one from the Alexandria database"}, "values": {"band_gap_eV": 1.52, "gap_type": "indirect", "least_direct_gap_eV": 1.69, "band_gap_with_spin_orbit_eV": null}, "ground_state": {"method": "r²SCAN+rVV10", "program": "dft", "energy_above_hull_meV_per_atom": 5, "band_gap_eV": 0.97, "band_gap_with_spin_orbit_eV": 0.3, "magnetic_order": "antiferromagnetic"}, "notes_on_the_results": {"notes": ["The remaining notes are on the crystal's structure and ground state.", "The crystal's relaxation began in space group Cm with 12 atoms in the primitive cell, and ended within 0.03 Å of the higher symmetry of space group C2/m."]}, "run_times": {"this_property": ["HSE06 single point with band energies (24 atoms, 18 k-points, bands at 6 k-points, spin-polarised): 61 s on 32 vCPUs (AMD EPYC)."]}}